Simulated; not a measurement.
{"formula": "Ba3Lu2O5F2", "space_group": "I4/mmm", "property": "effective masses", "method": {"name": "r²SCAN without spin–orbit coupling or phonons, as the bare bands' conductivity masses, averaged over each edge's carriers at 300 K", "program": "The DFT code and BoltzTraP2 26.3.1", "known_error": "In our tests against HSE06 with spin–orbit coupling, r²SCAN's mean masses were 8% off for the electrons of 12 semiconductors and 13% off for the holes of nine, which were mostly too light."}, "notes": ["A carrier's mass is the harmonic mean over directions.", "The distance to the next band is the least at one k-point, among the states within 0.1 eV of the edge.", "Spin–orbit coupling on its heavy atoms can change the masses markedly.", "r²SCAN puts lutetium's filled 4f level too high, so it may form the valence top here or mix into it, where a real crystal's doesn't.", "Values are capped at 50 mₑ. A heavier mass is only rough, and the interpolation's noise can make it far too light.", "Coordinates of k are in the reciprocal axes of the conventional cell.", "The remaining notes are on the crystal's structure and ground state.", "The gap in r²SCAN is typically 20 to 30% too narrow, by our tests."], "values": {"electron_mass_mₑ": 0.56, "electron_masses_by_direction_mₑ": {"in the ab plane": 0.52, "along c": 0.64}, "electron_density_of_states_mass_mₑ": 0.55, "effective_density_of_conduction_states_at_300_K_per_cm3": 1e+19, "conduction_bottom_at": "Γ", "distance_to_the_next_conduction_band_eV": 0.15, "hole_mass_mₑ": 1.7, "hole_masses_by_direction_mₑ": {"in the ab plane": 1.1, "along c": "over 50"}, "hole_density_of_states_mass_mₑ": 5.3, "effective_density_of_valence_states_at_300_K_per_cm3": 3.1e+20, "valence_top_at": "zone-boundary point k = (0, 0, 1)", "distance_to_the_next_valence_band_eV": 0.0}, "structure": {"cell": {"a": 4.319, "c": 22.347}, "sites": [["Ba", "2a", 0, 0, 0], ["Ba", "4e", 0, 0, 0.1762], ["Lu", "4e", 0, 0, 0.4061], ["O", "2b", 0, 0, 0.5], ["O", "8g", 0, 0.5, 0.1055], ["F", "4e", 0, 0, 0.2966]], "relaxed_in": "r²SCAN", "starting_structure": "a calculated one, made by putting other elements into a structure from the Materials Project or the Crystallography Open Database and relaxing it with the learned potential PET-OMat"}, "ground_state": {"method": "r²SCAN", "program": "dft", "energy_above_hull_meV_per_atom": 1, "magnetic_order": "none"}, "notes_on_the_results": {"notes": ["The valence band comes within 0.02 eV of its top at Γ too.", "Holes, whose edge lies at the zone-boundary point k = (0, 0, 1): 1.13 mₑ in the ab plane and 250 along c, with a harmonic mean of 1.69. Their band comes within 0.02 eV of that edge at Γ, where the gap counts as direct. Their density-of-states mass, with all bands and valleys, is 5.29 mₑ. Two bands meet at the edge, to within 5 meV."]}, "run_times": {"this_property": ["r²SCAN single point with band energies, 4 runs (12 atoms, 49 k-points): from 6 s (bands at 1 k-point) to 22 s (bands at 86 k-points) on 4 vCPUs (AMD EPYC), summing to 60 s.", "r²SCAN single point with band energies, 2 runs (12 atoms, 49 k-points, bands at 320 k-points): 16 to 17 s each on 16 vCPUs (AMD EPYC).", "BoltzTraP2, band interpolation and Boltzmann transport (12 atoms, 7 bands, 169 irreducible k-points): 4 s on 4 vCPUs (Intel Xeon).", "Together these used 13 vCPU-minutes."]}}